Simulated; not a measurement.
{"step": "C2H5* → C2H4* + H*", "face": "Mo(110)", "about": "Part of a network of reactions for the thermal atomic layer deposition of Mo on itself. The slab was cut from the crystal at rev-vdW-DF2's lattice (a = 3.149 Å), and is 6.7 Å thick, with its lowest 50% of atoms held. In rev-vdW-DF2's tests of this slab with Cl, CO and an adatom, a finer k-mesh than the energies' moved an energy of adsorption by up to 0.03 eV (1.5%), a wider cell (where the site was the same) by 0.02 eV (0.8%), and more held layers by 0.02 eV (0.9%), where the percentages are of those energies' mean size. ", "method": "Plane-wave PAW DFT in our DFT code. rev-vdW-DF2 made the structures and vibrations, from starts that learned potentials proposed, and r²SCAN+rVV10, optB88-vdW and RPBE are single points on those structures. optB88-vdW is close kin to rev-vdW-DF2, so their agreement shows little, and RPBE has no dispersion, so it binds large fragments too weakly. A star marks what is adsorbed. Each fragment is alone in its cell on a clean face, where a film that grows is crowded and rough. Energies are electronic, with no zero-point energy unless they say so. The slab is Mo64, with its lowest 32 atoms held, in a cell of 1.12 nm² by 22.5 Å, with a dipole correction. Its k-mesh is 2×2 shifted for structures and 3×3 for energies, which are extrapolated from a Gaussian smearing of 0.2 eV. Each energy had a search for lower electronic states. rev-vdW-DF2's also tested for a magnet, and the other methods have spin only where it found one. Wavenumbers are with the slab held still, so by the reduced mass the stretch of a bond to one of its atoms is too low, by up to about half where that atom is much the lighter. Reactants and products are each at their lowest found, and apart, from runs that aren't among those timed here. Atoms count as bonded within 1.22 times the sum of their covalent radii plus 0.1 Å, and hollows of different stacking aren't told apart.", "search": "The learned potential PET-MAD began 18 scans and 40 guesses with the bonds half made, and refined the lowest, which it also tried at 24 other places. DFT tried 2 of the lowest paths, and a lower one may exist. Moves between sites and conformers are taken to be faster than the step. One calculator jumped between all these structures, which is the likely cause of any warning on its trajectory's energy.", "known_errors": ["Against 15 barriers of small molecules on Ru, Rh, Ir and NiAl, derived from measurements (three are those of functionals that match molecular beams, one of them RPBE), the mean absolute error was 0.41 eV (46% of the mean size) in rev-vdW-DF2, 0.50 (55%) in r²SCAN+rVV10, 0.35 (39%) in optB88-vdW and 0.16 (18%) in RPBE. On average rev-vdW-DF2 put the 7 from the gas 0.56 eV (77%) too low, the 5 splittings on the surface 0.29 eV (31%) too low and the 3 recombinations 0.28 eV (22%) too high. In rev-vdW-DF2, 29 differences between them of over 0.2 eV (0.87 on average) were 58% off, and 86% had the right sign. So rev-vdW-DF2 missed our pass mark (0.2 eV and 25%, with differences under 50% off and 85% right in sign). RPBE met it. Trends between faces are barely tested. No measured case had a halogen, a precursor or a large ligand, or was on Mo or a silicide.", "A random 162 steps were searched again on PET-MAD alone, about three times as hard and from another seed. In rev-vdW-DF2 its top was over 0.1 eV lower (about 14% of a typical barrier) in 24, and that much higher in 11. Only 10 of the lower ones were converged saddles that lead to the products, and those were at most 0.5 eV lower.", "As a test of the program alone, VASP made r²SCAN+rVV10 single points on the same structures for 1099 steps of smaller fragments without spin. Its barriers differed from our DFT code's by a mean 0.004 eV (0.6% of their mean size), and by at most 0.03."], "outcome": "The top is a saddle that was converged on DFT's forces, with a negative curvature along its mode. DFT relaxations from its two sides gave the structures before and after it. Those could stop at 0.05 eV/Å, so either may be a shelf and no true minimum.", "top_above_the_reactants_eV": {"rev-vdW-DF2": 0.3, "r²SCAN+rVV10": 0.33, "optB88-vdW": 0.34, "RPBE": 0.35, "range": "0.05 eV, 15% of their mean size (0.04 eV without RPBE)"}, "reaction_energy_eV": {"rev-vdW-DF2": -0.55, "r²SCAN+rVV10": -0.61, "optB88-vdW": -0.51, "RPBE": -0.42, "range": "0.19 eV, 36% of their mean size (0.10 eV without RPBE)", "signs": "agree"}, "rates": {"about": "By transition-state theory, at kT/h over the highest in free energy of the top and the two sides, with no tunnelling, diffusion or count of equivalent paths. Where two fragments meet, a constant is per site, and is to be multiplied by both coverages. The adsorbate's atoms vibrate harmonically on a rigid slab, with imaginary modes and those under 50 cm⁻¹ raised to that, which understates the entropy of what is loosely bound.", "°C": [200, 300, 400], "forward": {"rev-vdW-DF2_zero_point_change_to_the_top_eV": -0.13, "rev-vdW-DF2_prefactor_over_the_top_at_300_°C_per_s": "5.4e+12", "log10_rate_constant_per_s": {"rev-vdW-DF2": [10.9, 11.3, 11.5], "r²SCAN+rVV10": [10.5, 11.0, 11.3], "optB88-vdW": [10.5, 10.9, 11.3], "RPBE": [10.3, 10.8, 11.1], "range": [0.6, 0.5, 0.4], "range_without_RPBE": [0.4, 0.4, 0.2]}}, "backward": {"rev-vdW-DF2_zero_point_change_to_the_top_eV": 0.01, "rev-vdW-DF2_prefactor_over_the_top_at_300_°C_per_s": "1.3e+13", "log10_rate_constant_per_s": {"rev-vdW-DF2": [4.0, 5.6, 6.7], "r²SCAN+rVV10": [2.9, 4.7, 6.0], "optB88-vdW": [4.0, 5.6, 6.7], "RPBE": [4.7, 6.2, 7.3], "range": [1.8, 1.5, 1.3], "range_without_RPBE": [1.1, 0.9, 0.7]}}}, "in_rev-vdW-DF2": {"apart": {"C2H5*": "C to 3 Mo; H to 1 Mo (×3); C to 1 Mo", "C2H4*": "C to 2 Mo; H to 1 Mo (×2); C to 3 Mo", "H*": "H to 3 Mo"}, "along_the_path": {"before": {"eV_against_the_top_on_the_structures_mesh": -0.23, "parting_C4–H7_Å": 1.17, "bonded": "C to 3 Mo; H to 1 Mo (×3); C to 1 Mo"}, "top": {"eV_against_the_top_on_the_structures_mesh": 0.0, "parting_C4–H7_Å": 1.54, "bonded": "C to 3 Mo; H to 1 Mo (×3); C to 1 Mo"}, "after": {"eV_against_the_top_on_the_structures_mesh": -0.6, "parting_C4–H7_Å": 2.59, "bonded": "C to 3 Mo; H to 1 Mo (×2); C to 1 Mo; H to 3 Mo"}}, "at_the_top": {"bonds_to_the_slab_Å": {"C1–Mo(s)": [2.33, 2.35, 2.44], "H2–Mo(s)": [2.09], "H3–Mo(s)": [2.14], "C4–Mo(s)": [2.3], "H7–Mo(s)": [1.81]}, "own_bonds_Å": {"C1–H2": 1.14, "C1–H3": 1.14, "C1–C4": 1.48, "C4–H5": 1.1, "C4–H6": 1.09}, "bader_charge_e": -0.67, "bader_charges_e": {"C1": -0.44, "H2": -0.03, "H3": 0.01, "C4": -0.14, "H5": 0.05, "H6": 0.04, "H7": -0.17}, "work_function_eV": {"clean": 4.84, "with_it": 4.36}, "d_band_centre_of_the_bonded_atoms_when_clean_eV": -0.21, "largest_move_of_a_slab_atom_Å": 0.14, "wavenumbers_cm-1": "961i 135 211 282 346 364 467 669 822 977 1014 1085 1117 1184 1265 1400 1693 2463 2553 2989 3060", "structure_Å": "C1 0.00 0.00 1.75; H2 -0.95 -0.57 2.03; H3 0.87 -0.64 2.10; C4 0.02 1.33 2.40; H5 0.94 1.58 2.95; H6 -0.88 1.58 2.97; H7 -0.20 2.62 1.58; Mo(s) -1.51 -0.85 0.03; Mo(s) 1.29 -0.94 0.03; Mo(s) 0.31 1.65 0.14"}}, "run_times": ["a search for a fragment's poses with the learned potential PET-MAD (71 atoms): 98 s on 16 vCPUs (AMD EPYC).", "a search for a step's saddles with the learned potential PET-MAD (71 atoms): 178 s on 16 vCPUs (AMD EPYC).", "rev-vdW-DF2 search for a saddle and its ends in our DFT code, with the learned potential PET-MAD choosing the steps (71 atoms): 390 s on 16 vCPUs (AMD EPYC).", "rev-vdW-DF2 relaxation of a slab in our DFT code (64 atoms): 29 s on 16 vCPUs (AMD EPYC).", "rev-vdW-DF2 single point on a slab in our DFT code, with a search for lower electronic states, 3 runs (64 to 71 atoms): 19 to 242 s each on 16 vCPUs (AMD EPYC).", "r²SCAN+rVV10 single point on a slab in our DFT code, with a search for lower electronic states, 2 runs (64 to 71 atoms): 120 to 123 s each on 16 vCPUs (AMD EPYC).", "optB88-vdW single point on a slab in our DFT code, with a search for lower electronic states, 2 runs (64 to 71 atoms): 37 to 40 s each on 16 vCPUs (AMD EPYC).", "RPBE single point on a slab in our DFT code, with a search for lower electronic states, 2 runs (64 to 71 atoms): 32 to 36 s each on 16 vCPUs (AMD EPYC).", "rev-vdW-DF2 force constants of an adsorbate by finite differences in our DFT code, 2 runs (71 atoms): 242 to 323 s each on 16 vCPUs (AMD EPYC)."]}